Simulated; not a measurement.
{"film": "Rh", "face": "Rh(100)", "precursor": "Rh(MeCp)(chd)", "co_reactants": ["CH3OH"], "abbreviations": {"MeCpH": "1-methylcyclopentadiene, C6H8", "MeCp": "methylcyclopentadienyl, C6H7", "chd": "1,3-cyclohexadiene, C6H8", "C6H6": "benzene, C6H6"}, "about": "A calculated cycle of thermal atomic layer deposition (ALD), in growth on one face of the film itself, so it says nothing of nucleation on another material. Its values are calculated, and use a measurement only where they say so. The precursor and the process may never have been tried, and volatility wasn't calculated. * marks an adsorbed species, (g) a gas and (s) a solid. Formulas show which atoms are joined, and no multiple bonds.", "caveat": "In rev-vdW-DF2's tests of this slab with Cl, CO and an adatom, a finer k-mesh than the energies' moved an energy of adsorption by up to 0.01 eV (0.6%), a wider cell (where the site was the same) by 0.007 eV (0.4%), and more held layers by 0.02 eV (1.1%), where the percentages are of those energies' mean size.", "series": ["Thermal ALD on Rh(100) with CH3OH, in which the metal's precursor changes", "Thermal ALD on Rh(100) from Rh(MeCp)(chd), in which the co-reactant changes", "Thermal ALD from Rh(MeCp)(chd) and CH3OH, in which the film or its face changes"], "conditions": "Rh(MeCp)(chd) at 10 Pa for 2 s, then CH3OH at 100 Pa for 10 s, each followed by 5 s in vacuum.", "method": {"slab": "The slab was cut from the crystal at rev-vdW-DF2's lattice (a = 3.811 Å), and is 7.6 Å thick, with its lowest 60% of atoms held. In rev-vdW-DF2 its surface energy is 14% above that of the lowest face that was tried, (111).", "dft": "Plane-wave PAW DFT in our DFT code. Each adsorbed fragment and each step was calculated alone on a slab about 11 to 14 Å wide. Learned potentials proposed poses and paths, and rev-vdW-DF2 gave the structures and the adsorbates' harmonic vibrations. r²SCAN+rVV10, optB88-vdW and RPBE are single points on those. optB88-vdW is close kin to rev-vdW-DF2, so their agreement shows little. RPBE has no dispersion, and can leave a molecule unbound on those structures, which acts as a false barrier to its landing, so its kinetics means little for bulky precursors.", "network": "The steps were listed by rule: the loss of each ligand, the scissions of small fragments, chosen transfers of H and of ligands, and the ways to volatile products. A step outside that list may be faster. A metal complex or silane that any of our cycles doses is taken only in the pose in which it lands, even where a step makes it on the face. Some have a form that is lower by 0.2 to about 2 eV, so such a step can be far too slow. A larger ligand breaks down only by the one or two routes that a rough search with the learned potential PET-MAD found easiest, and takes H in one order. That choice matters: for one Ru precursor, adding other cycles' carbon fragments cut the growth 7 to 600 times, and the precursor's own deposition thousands of times.", "rates": "Harmonic transition-state theory, on the adsorbates' own modes less a saddle's lowest, with those under 50 cm⁻¹ raised to that, and ideal gases with their full entropy. There's no tunnelling, and equivalent paths count once. Diffusion and a molecule's landing in its adsorbed state are assumed to have no barrier. An atom joins or leaves a solid, with no barrier, as a bare adatom. On a flat face a lone one usually lies well above the solid, so the last ligand may leave more easily at a real step or island. A metal atom can also do so with one of the face's O, as at a kink, and in a further run with one halogen. Either can give etching, which may or may not be real. Where DFT's layers of a compound film's own elements, or of Al or Zn, gather into islands, atoms also pass straight between those and the solids, which can speed etching as well as growth, though a step's values are a lone adatom's. Other atoms first have to leave theirs.", "simulation": "Our own mean-field rate equations, with 15 sites a nm² and nothing fitted to measurements, ran from the clean face for up to 100 cycles. Residues can go on building up for thousands, so even a growth that isn't marked as still changing may later fall, or stop. By-products never return, one with a metal, Si or B but no C or H leaves no faster than its vapour pressure in that functional allows (where it isn't also a reactant, and the calculated solids and 100 Pa of O2 can make it up; RPBE's is often many powers of ten above the others', and can give false etching), and the face keeps its structure. In a cycle, residues stay on top and block the face, and a solid that their chemical potentials favour is only noted. The precursor was also run by itself, on the steps that all its cycles on this face share, and once more with its metal's carbides, nitrides, oxides and phosphides free to grow and one atomic layer of the film within reach. Any carbon of its own can also become graphite, with no barrier, in a third such run, and in no other. In those three its own O, and its N except on a nitride, are crowded as its other fragments are. No other solid has a surface of its own, so the model can miss the growth of an oxide that ends a real window. The cycles ended sooner only where they repeated exactly, or were very slow to integrate. Any others are marked as still changing if their deposit varied by over 5% plus 0.005 atoms a nm² in the last 30, unless they swing. A swing's mean can depend on the time steps. Bare foreign adatoms that are under 1e-20 a site name no solid, unless the face also holds islands of them, or bare carbon chains.", "crowding": "A fragment's binding weakens as in DFT's layers of it, or of one with the same two or more atoms other than H, and steeply beyond the densest, which a small cell can make too sharp for a large ligand. Any other, and NH3, is raised by the layer's spreading pressure times its van der Waals footprint, and if it's volatile by at most its binding. Any attraction in DFT's layers is left out, unless single atoms gather into islands. A gas with a calculated vapour pressure counts as volatile above 1e-4 Pa, a sharp switch that can itself start or stop the growth. Only this cycle's own layers lend their curves, so another cycle on this face may crowd the same fragment differently. A molecule that may lie on top of the layer takes almost no room, so one that evaporates slowly can pile up past a layer. A metal complex's saddle is raised as its reactants are, and any other by the mean of its two sides. There are no hydrogen bonds between unlike species, so NH3 and H2O are hindered too much. In 5678 of our rev-vdW-DF2 calculations of a fragment or a saddle in a layer of another, made after this rule was chosen, the mean rise was 0.52 eV, and 0.80 eV by this rule, whose mean error was 0.50 eV (77% of the rises' mean size). 40% of those layers were of O, CO, Cl or F, and 75% on pure metals. A full layer can jam, since a step's products need their whole size in it, which can give a false lack of growth. Growth can be very sensitive to those sizes: making one residue 7% smaller cut one cycle's a hundredfold, and giving fragments that differ only in H their own sizes, in place of one, moved some onsets by over 200 K, in several functionals alike. The model also assumes that H crowds only H, that bare metal atoms crowd only each other, that a co-reactant's own O, N, halogen, Si, B, Al or Zn species crowd only each other (but for O beside a halide or oxide precursor), and that all the rest crowd each other. In DFT's layers those groups do crowd each other. The assumption stands in for a real layer's defects and for reactions on top of it, so the groups' amounts can add up to more than a real face holds. One further run has a single group. Where a layer was calculated in two cells, and its lone fragment binds more strongly in the wider one than in the narrower, that gain is left out, as is any smaller repulsion."}, "checks_against_measurements": ["This model missed our pass mark against published processes (70% of each outcome right, and temperatures within 50 K, better than guessing their median and 75% in order). So did an earlier version, whose cases guided its changes. It ran at its own doses, on flat faces, and is fitted to no case, but wasn't built blind to any. Growth counted, self-limited or not, at any temperature that the paper tried, unless one foreign solid stayed favoured. The figures are rev-vdW-DF2's. Its new cases are too few for a pass. Of 6 processes that grew the metal, it grew it in 3, but all of those are just old cases with one more dose. In 6 that grew an oxide or a nitride, it grew no metal, but nothing else either. For 7 precursors, its temperatures of decomposition were a mean 219 K from the published ones (42% of the absolute temperature; +162 K with its sign), or 120 K (23%; +40 K) if their carbon can become graphite, against 85 K for guessing their median. Many of the published ones are only upper bounds, and one is disputed. On the old cases, which are no test of the changes, it grew the metal in 19 of the 24 that did (RPBE in 4, and rev-vdW-DF2 in 2 if every adsorbate crowds every other), and wrongly in 3 of the 11 that didn't. It was off by 78 K (16%; +58 K) in 18 lowest reported temperatures of growth, against 47 K for guessing, and by 267 K (50%; +255 K) in 8 of decomposition, or 126 K (24%; +37 K) with graphite, against 86 K. Temperatures outside 50 to 650 °C count as those ends, and without graphite 9 of the 15 precursors didn't decompose below 650 °C. Most of the processes that grew the metal burn the ligands of Ru, Rh or Ir, and none confirms the model's growth from a chloride, or of a silicide or an aluminide.", "The model also missed our pass mark on published processes for Co, Cu, Ni, Pt, W and four nitrides, with no silicide or aluminide among them. They were listed beforehand, but the model was then changed after runs on closely related cycles, and a few weren't calculated. In rev-vdW-DF2 it grew the metal in 13 of 15 that did (7 if every adsorbate crowds every other, and 4 in RPBE), though two of those were only a Cu precursor's own decomposition. The count stayed at 13 until more of nitrogen's steps were added, which made it 14, but that came after these results had been seen, so the gain is no test. It grew the metal in just 2 of 12 more that had been set aside as poorer tests. It grew a conducting nitride in 2 of 10 that did, and only from 450 °C. Of 28 that gave an oxide, another nitride or nothing, it wrongly grew the conductor in 11 (4 with that crowding), and nothing in 14. With O₂ or O₃ as the only co-reactant, all 12 processes of Co, Cu, Ni and W really gave oxides, but it gave the metal in 7. It was off by a mean 122 K (23% of the absolute temperature; +89 K with its sign) in 11 lowest reported temperatures of growth, most of all on the nitrides, against 79 K for guessing their median. In 11 temperatures of decomposition, many only bounds and none on Cu or Ni, it was off by 264 K (51%; +264 K), or 135 K (26%; +84 K) with graphite, against 66 K. Those figures count as 650 °C the 2 that didn't grow below that, and the 7 that didn't decompose (1 with graphite).", "Against the tabulated enthalpies of 26 whole reactions of 12 precursors (halides, carbonyls and RuO₄), for each molecule of precursor, the mean absolute error was 1.57 eV (47% of the mean size) in rev-vdW-DF2, 1.59 (47%) in r²SCAN+rVV10, 1.94 (57%) in optB88-vdW and 1.76 (52%) in RPBE. Every one was too far uphill in every method, so the methods' spread doesn't show this error. VASP repeated three of them in all but RPBE, and was a further 0.05 to 0.36 eV uphill (2% to 13% of the error). In rev-vdW-DF2, 93 differences between them of over 0.3 eV (5.1 on average) were 15% off, and 95% had the right sign. So rev-vdW-DF2 missed our pass mark (0.5 eV and 15%). For 3 that burn two precursors' ligands, the mean absolute error was 5.53 eV (8.9% of the mean size) in rev-vdW-DF2, 4.46 (7.1%) in r²SCAN+rVV10, 5.67 (9.1%) in optB88-vdW and 4.88 (7.8%) in RPBE. So rev-vdW-DF2 missed our pass mark (the same).", "Against 15 barriers of small molecules on Ru, Rh, Ir and NiAl, derived from measurements (three are those of functionals that match molecular beams, one of them RPBE), the mean absolute error was 0.41 eV (46% of the mean size) in rev-vdW-DF2, 0.50 (55%) in r²SCAN+rVV10, 0.35 (39%) in optB88-vdW and 0.16 (18%) in RPBE. On average rev-vdW-DF2 put the 7 from the gas 0.56 eV (77%) too low, the 5 splittings on the surface 0.29 eV (31%) too low and the 3 recombinations 0.28 eV (22%) too high. In rev-vdW-DF2, 29 differences between them of over 0.2 eV (0.87 on average) were 58% off, and 86% had the right sign. So rev-vdW-DF2 missed our pass mark (0.2 eV and 25%, with differences under 50% off and 85% right in sign). RPBE met it. Trends between faces are barely tested. No measured case had a halogen, a precursor or a large ligand, or was on Mo or a silicide.", "Against 9 binding energies of H, O and small molecules on Ru, Rh and Ir, derived from measurements, the mean absolute error was 0.33 eV (29% of the mean size) in rev-vdW-DF2, 0.49 (43%) in r²SCAN+rVV10, 0.33 (29%) in optB88-vdW and 0.29 (25%) in RPBE. In rev-vdW-DF2, all of them were too strong. RPBE's error is mostly that of NH₃ and two alkanes, which it binds too weakly or not at all. In rev-vdW-DF2, 7 differences between them of over 0.2 eV (0.61 on average) were 25% off, and 100% had the right sign. So rev-vdW-DF2 missed our pass mark (0.2 eV and 25%, with differences under 50% off and 85% right in sign). Trends between faces are barely tested. No measured case had a halogen, a precursor or a large ligand, or was on Mo or a compound."], "this_network": {"fragments": 97, "steps": {"with a saddle": 128, "with no saddle on their lowest proposed path": 1, "with an estimated top": 3}, "layers": 12}, "how_steps_are_given": "Each functional's list is the reaction energy and the barrier (electronic, in eV), and log10 of the rate constant per second at 200, 300 and 400 °C. All are for the bare face, and count from reactants that lie apart, so crowding changes them. A rate is the constant times each reactant's coverage, and a landing's is for one site at its dose's pressure. The bonds and the prefactor are rev-vdW-DF2's, and the prefactor goes with the electronic barrier at 300 °C. The lists of fastest steps rank only scissions, chosen transfers and desorption, and not additions or most other reverse steps, which may be faster.", "cycle": {"simulation": "rev-vdW-DF2's at 400 °C", "outcome": "no growth of Rh, with solid C favoured", "route": "A closed route for one unit of film, which doesn't run at any useful rate. It's pieced together from the commonest steps in any of that simulation's cycles, with a preference for taking up a co-reactant and for ordinary by-products.", "net": {"reaction": "Rh(MeCp)(chd)(g) + 33/4 CH3OH(g) → Rh(s) + 33/4 CO(g) + 12 CH4(g)", "electronic energy, and free energy at 200, 300 and 400 °C with each gas at 1 bar, in eV": {"rev-vdW-DF2": [-0.06, -8.62, -10.15, -11.67], "r²SCAN+rVV10": [0.1, -8.46, -9.99, -11.5], "optB88-vdW": [-0.88, -9.44, -10.97, -12.48], "RPBE": [-2.79, -11.35, -12.88, -14.39]}, "agreement": "The functionals agree on the sign at 300 °C, where they differ by up to 2.89 eV, or 26% of its mean size.", "by_other_methods": {"about": "Enthalpy at 298 K, partly from measurement. The gases and the solid's free atoms are in each method, in Gaussians, with rev-vdW-DF2's vibrations. The atoms condense by their elements' measured enthalpies of sublimation (CRC Handbook, 2000), and a compound forms from its elements in rev-vdW-DF2. It has no spin–orbit coupling, whose lowering of a heavy atom would put deposition further downhill. No rate or simulation uses it. Against the tabulated enthalpies of 12 reductions of gaseous halides and oxides by H₂, the mean absolute error was 0.46 eV (20% of the mean size) in ωB97M-V, 0.55 (23%) in ωB97M(2) and 0.35 (15%) in CCSD(T). So ωB97M-V missed our pass mark (0.5 eV and 15%). On the 26 reactions by which the slabs' methods were checked, the mean absolute error was 0.72 eV (21% of the mean size) in ωB97M-V, 0.85 (25%) in ωB97M(2) and 0.32 (9.4%) in CCSD(T). On the 3 that burn ligands, the mean absolute error was 1.68 eV (2.7% of the mean size) in ωB97M-V, 1.68 (2.7%) in ωB97M(2) and 0.32 (2.1%) in CCSD(T) (on the 1 that gave a value). No scored case had Rh or Ir.", "enthalpy_at_25_°C_eV": {"CCSD(T)": -3.74, "ωB97M-V": -3.88, "ωB97M(2)": -3.54}}}, "doses": [{"dose": "Rh(MeCp)(chd)", "sum": "Rh(MeCp)(chd)(g) + 51/2 C* → Rh(s) + 15/2 CCHCHCC*", "steps": [{"step": "Rh(MeCp)(chd)(g) → Rh(MeCp)(chd)*", "rev-vdW-DF2": [-1.75, 0.0, 3.7, 3.7, 3.6], "r²SCAN+rVV10": [-2.19, 0.0, 3.7, 3.7, 3.6], "optB88-vdW": [-1.73, 0.0, 3.7, 3.7, 3.6], "RPBE": [0.17, 0.17, -2.4, -2.0, -1.7]}, {"step": "Rh(MeCp)(chd)* → Rh(cyclo[C(CH2)CHCHCHCH])(chd)* + H*", "rev-vdW-DF2": [-3.13, 0.34, 10.1, 10.6, 10.9], "r²SCAN+rVV10": [-3.48, 0.31, 10.4, 10.8, 11.1], "optB88-vdW": [-3.04, 0.42, 9.2, 9.8, 10.3], "RPBE": [-1.87, 0.43, 9.1, 9.8, 10.2], "bonds_at_the_saddle": "C–H 1.41 Å", "log10_prefactor": 13.6}, {"step": "Rh(cyclo[C(CH2)CHCHCHCH])(chd)* → Rh(chd)* + cyclo[C(CH2)CHCHCHCH]*", "rev-vdW-DF2": [-0.13, 0.19, 10.6, 10.9, 11.1], "r²SCAN+rVV10": [-0.15, 0.13, 11.1, 11.4, 11.5], "optB88-vdW": [-0.15, 0.21, 10.3, 10.7, 10.9], "RPBE": [-0.26, 0.21, 10.4, 10.7, 10.9], "bonds_at_the_saddle": "Rh–C 2.87 Å", "log10_prefactor": 12.5}, {"step": "Rh(chd)* → Rh(cyclo[CH2CHCHCHCHCH])* + H*", "rev-vdW-DF2": [-0.57, 0.77, 5.8, 7.1, 8.0], "r²SCAN+rVV10": [-0.71, 0.79, 5.7, 7.0, 7.9], "optB88-vdW": [-0.49, 0.83, 5.2, 6.6, 7.6], "RPBE": [-0.19, 0.74, 6.2, 7.4, 8.3], "bonds_at_the_saddle": "C–H 1.45 Å", "log10_prefactor": 13.9}, {"step": "Rh(cyclo[CH2CHCHCHCHCH])* → Rh* + cyclo[CH2CHCHCHCHCH]*", "rev-vdW-DF2": [-0.18, 0.28, 9.4, 10.0, 10.4], "r²SCAN+rVV10": [-0.13, 0.3, 9.2, 9.8, 10.2], "optB88-vdW": [-0.21, 0.25, 9.7, 10.2, 10.6], "RPBE": [-0.29, 0.24, 9.8, 10.3, 10.7], "bonds_at_the_saddle": "Rh–C 3.33 Å", "log10_prefactor": 12.4}, {"step": "cyclo[CH2CHCHCHCHCH]* → C6H6* + H*", "rev-vdW-DF2": [-0.82, 0.22, 10.7, 11.0, 11.2], "r²SCAN+rVV10": [-0.93, 0.18, 11.1, 11.3, 11.5], "optB88-vdW": [-0.77, 0.28, 10.1, 10.5, 10.8], "RPBE": [-0.71, 0.29, 10.0, 10.4, 10.7], "bonds_at_the_saddle": "C–H 1.22 Å", "log10_prefactor": 12.9}, {"step": "cyclo[C(CH2)CHCHCHCH]* → cyclo[C(CH)CHCHCHCH]* + H*", "rev-vdW-DF2": [0.28, 0.84, 5.6, 6.9, 7.8], "r²SCAN+rVV10": [0.23, 0.83, 5.7, 6.9, 7.8], "optB88-vdW": [0.39, 0.95, 4.4, 5.9, 7.0], "RPBE": [0.46, 1.0, 3.9, 5.4, 6.6], "bonds_at_the_saddle": "C–H 1.64 Å", "log10_prefactor": 14.3}, {"step": "C6H6* → cyclo[CCHCHCHCHCH]* + H*", "rev-vdW-DF2": [0.91, 1.38, -0.2, 2.1, 3.8], "r²SCAN+rVV10": [0.87, 1.39, -0.2, 2.1, 3.7], "optB88-vdW": [0.97, 1.46, -1.0, 1.4, 3.2], "RPBE": [0.98, 1.45, -1.0, 1.5, 3.2], "bonds_at_the_saddle": "C–H 1.70 Å", "log10_prefactor": 14.3}, {"step": "cyclo[C(CH)CHCHCHCH]* → cyclo[C(C)CHCHCHCH]* + H*", "rev-vdW-DF2": [-0.06, 0.57, 8.4, 9.2, 9.9], "r²SCAN+rVV10": [-0.17, 0.51, 8.9, 9.7, 10.3], "optB88-vdW": [0.02, 0.64, 7.6, 8.6, 9.3], "RPBE": [0.0, 0.62, 7.8, 8.7, 9.4], "bonds_at_the_saddle": "C–H 1.56 Å", "log10_prefactor": 14.2}, {"step": "cyclo[CCHCHCHCHCH]* → cyclo[CCCHCHCHCH]* + H*", "rev-vdW-DF2": [-0.05, 0.49, 9.1, 9.9, 10.4], "r²SCAN+rVV10": [-0.08, 0.51, 8.9, 9.7, 10.3], "optB88-vdW": [-0.08, 0.49, 9.2, 9.9, 10.5], "RPBE": [-0.18, 0.39, 10.3, 10.8, 11.3], "bonds_at_the_saddle": "C–H 1.58 Å", "log10_prefactor": 14.2}, {"step": "cyclo[CCCHCHCHCH]* → cyclo[CCCCHCHCH]* + H*", "rev-vdW-DF2": [1.18, 1.61, -1.6, 1.0, 2.9], "r²SCAN+rVV10": [1.17, 1.66, -2.1, 0.6, 2.6], "optB88-vdW": [1.22, 1.67, -2.2, 0.5, 2.5], "RPBE": [1.23, 1.67, -2.3, 0.5, 2.5], "bonds_at_the_saddle": "C–H 1.83 Å", "log10_prefactor": 15.2}, {"step": "cyclo[C(C)CHCHCHCH]* → CHCHCHCHCC*", "rev-vdW-DF2": [0.12, 0.81, 4.8, 6.3, 7.3], "r²SCAN+rVV10": [0.04, 0.8, 4.9, 6.3, 7.4], "optB88-vdW": [0.1, 0.83, 4.6, 6.1, 7.1], "RPBE": [0.13, 0.82, 4.7, 6.2, 7.2], "bonds_at_the_saddle": "C–C 1.96 Å", "log10_prefactor": 13.4}, {"step": "cyclo[CCCCHCHCH]* → CCHCHCHCC*", "rev-vdW-DF2": [-1.45, 0.72, 6.1, 7.4, 8.3], "r²SCAN+rVV10": [-1.61, 0.73, 6.0, 7.3, 8.2], "optB88-vdW": [-1.32, 0.81, 5.1, 6.6, 7.6], "RPBE": [-1.37, 0.67, 6.7, 7.9, 8.7], "bonds_at_the_saddle": "C–C 1.94 Å", "log10_prefactor": 13.7}, {"step": "CHCHCHCHCC* → CCHCHCHCC* + H*", "rev-vdW-DF2": [-0.1, 0.63, 8.2, 9.2, 9.8], "r²SCAN+rVV10": [-0.1, 0.61, 8.5, 9.4, 10.0], "optB88-vdW": [-0.06, 0.76, 6.9, 8.0, 8.9], "RPBE": [-0.23, 0.72, 7.3, 8.4, 9.2], "bonds_at_the_saddle": "C–H 1.54 Å", "log10_prefactor": 14.7}, {"step": "CCHCHCHCC* → CCCHCHCC* + H*", "times": "2", "rev-vdW-DF2": [-0.16, 0.51, 8.7, 9.4, 9.9], "r²SCAN+rVV10": [-0.34, 0.38, 10.0, 10.5, 10.9], "optB88-vdW": [-0.03, 0.66, 7.1, 8.1, 8.8], "RPBE": [0.14, 0.81, 5.5, 6.7, 7.6], "bonds_at_the_saddle": "C–H 1.55 Å", "log10_prefactor": 13.9}, {"step": "CCCHCHCC* → CCHCHCC* + C*", "times": "2", "rev-vdW-DF2": [-0.12, 1.32, 0.1, 2.5, 4.2], "r²SCAN+rVV10": [-0.11, 1.41, -0.8, 1.7, 3.5], "optB88-vdW": [-0.09, 1.33, 0.0, 2.4, 4.1], "RPBE": [-0.21, 1.23, 1.1, 3.3, 4.9], "bonds_at_the_saddle": "C–C 1.92 Å", "log10_prefactor": 14.1}, {"step": "2 C* → C2*", "times": "11/2", "rev-vdW-DF2": [1.88, 2.67, -15.5, -10.6, -7.1], "r²SCAN+rVV10": [2.01, 2.8, -16.9, -11.7, -8.0], "optB88-vdW": [1.68, 2.59, -14.7, -9.9, -6.5], "RPBE": [1.75, 2.6, -14.7, -9.9, -6.5], "bonds_at_the_saddle": "C–C 1.80 Å", "log10_prefactor": 12.9}, {"step": "C2* + H* → CHC*", "times": "11/2", "rev-vdW-DF2": [-0.84, 0.66, 5.7, 6.9, 7.8], "r²SCAN+rVV10": [-0.73, 0.76, 4.6, 6.1, 7.1], "optB88-vdW": [-0.82, 0.67, 5.6, 6.8, 7.7], "RPBE": [-0.9, 0.65, 5.8, 7.0, 7.8], "bonds_at_the_saddle": "C–H 1.63 Å", "log10_prefactor": 12.7}, {"step": "CHC* + H* → C2H2*", "times": "11/2", "rev-vdW-DF2": [-0.09, 0.69, 5.5, 6.8, 7.7], "r²SCAN+rVV10": [0.01, 0.76, 4.8, 6.2, 7.2], "optB88-vdW": [-0.17, 0.69, 5.4, 6.7, 7.7], "RPBE": [-0.16, 0.68, 5.6, 6.9, 7.8], "bonds_at_the_saddle": "C–H 1.54 Å", "log10_prefactor": 12.8}, {"step": "C2H2* + C* → CHCHC*", "times": "11/2", "rev-vdW-DF2": [1.18, 1.46, -2.5, 0.2, 2.1], "r²SCAN+rVV10": [1.29, 1.55, -3.4, -0.6, 1.4], "optB88-vdW": [1.09, 1.51, -3.0, -0.3, 1.7], "RPBE": [1.07, 1.47, -2.6, 0.1, 2.0], "bonds_at_the_saddle": "C–C 1.74 Å", "log10_prefactor": 13.0}, {"step": "CHCHC* + C* → CCHCHC*", "times": "11/2", "rev-vdW-DF2": [-0.09, 1.22, -0.4, 1.9, 3.5], "r²SCAN+rVV10": [0.02, 1.33, -1.5, 1.0, 2.7], "optB88-vdW": [-0.11, 1.23, -0.5, 1.8, 3.4], "RPBE": [-0.13, 1.25, -0.7, 1.7, 3.3], "bonds_at_the_saddle": "C–C 1.78 Å", "log10_prefactor": 12.6}, {"step": "CCHCHC* + C* → CCHCHCC*", "times": "11/2", "rev-vdW-DF2": [1.08, 1.94, -7.7, -4.1, -1.5], "r²SCAN+rVV10": [1.31, 2.1, -9.3, -5.5, -2.7], "optB88-vdW": [0.9, 1.89, -7.1, -3.6, -1.1], "RPBE": [0.89, 1.88, -7.0, -3.5, -1.1], "bonds_at_the_saddle": "C–C 1.81 Å", "log10_prefactor": 13.0}, {"step": "Rh* → Rh(s)", "reaction_energy_eV": {"rev-vdW-DF2": -0.83, "r²SCAN+rVV10": -0.84, "optB88-vdW": -0.76, "RPBE": -0.67}}]}, {"dose": "CH3OH", "sum": "15/2 CCHCHCC* + 33/4 CH3OH(g) → 33/4 CO(g) + 12 CH4(g) + 51/2 C*", "steps": [{"step": "CCHCHCC* → CCHCHC* + C*", "times": "15/2", "rev-vdW-DF2": [-1.08, 0.86, 3.5, 5.0, 6.1], "r²SCAN+rVV10": [-1.31, 0.79, 4.2, 5.6, 6.6], "optB88-vdW": [-0.9, 0.99, 2.1, 3.8, 5.1], "RPBE": [-0.89, 0.99, 2.1, 3.9, 5.1], "bonds_at_the_saddle": "C–C 1.81 Å", "log10_prefactor": 12.5}, {"step": "CCHCHC* → CHCHC* + C*", "times": "15/2", "rev-vdW-DF2": [0.09, 1.32, -0.6, 1.8, 3.5], "r²SCAN+rVV10": [-0.02, 1.3, -0.4, 1.9, 3.6], "optB88-vdW": [0.11, 1.35, -0.9, 1.6, 3.3], "RPBE": [0.13, 1.38, -1.2, 1.3, 3.0], "bonds_at_the_saddle": "C–C 1.78 Å", "log10_prefactor": 13.4}, {"step": "CH3OH(g) → CH3OH*", "times": "33/4", "rev-vdW-DF2": [-0.67, 0.0, 5.2, 5.1, 5.1], "r²SCAN+rVV10": [-0.83, 0.0, 5.2, 5.1, 5.1], "optB88-vdW": [-0.71, 0.0, 5.2, 5.1, 5.1], "RPBE": [-0.08, 0.0, 2.6, 2.7, 2.8]}, {"step": "CHCHC* → C2H2* + C*", "times": "15/2", "rev-vdW-DF2": [-1.18, 0.28, 10.6, 11.0, 11.3], "r²SCAN+rVV10": [-1.29, 0.26, 10.9, 11.2, 11.5], "optB88-vdW": [-1.09, 0.41, 9.1, 9.8, 10.3], "RPBE": [-1.07, 0.4, 9.3, 10.0, 10.4], "bonds_at_the_saddle": "C–C 1.74 Å", "log10_prefactor": 13.5}, {"step": "CH3OH* → CH3O* + H*", "times": "33/4", "rev-vdW-DF2": [-0.36, 0.46, 9.4, 9.9, 10.3], "r²SCAN+rVV10": [-0.49, 0.46, 9.4, 9.9, 10.3], "optB88-vdW": [-0.35, 0.52, 8.9, 9.5, 9.9], "RPBE": [-0.13, 0.68, 7.1, 8.0, 8.6], "bonds_at_the_saddle": "O–H 1.33 Å", "log10_prefactor": 14.0}, {"step": "CH3O* → CH3* + O*", "times": "33/4", "rev-vdW-DF2": [-0.17, 1.45, -1.4, 1.2, 3.0], "r²SCAN+rVV10": [-0.29, 1.52, -2.1, 0.6, 2.5], "optB88-vdW": [-0.1, 1.48, -1.7, 1.0, 2.9], "RPBE": [0.01, 1.57, -2.6, 0.2, 2.2], "bonds_at_the_saddle": "C–O 1.87 Å", "log10_prefactor": 14.0}, {"step": "C2H2* → CHC* + H*", "times": "15/2", "rev-vdW-DF2": [0.09, 0.79, 6.3, 7.5, 8.4], "r²SCAN+rVV10": [-0.01, 0.75, 6.7, 7.9, 8.7], "optB88-vdW": [0.17, 0.86, 5.4, 6.9, 7.9], "RPBE": [0.16, 0.84, 5.7, 7.1, 8.1], "bonds_at_the_saddle": "C–H 1.54 Å", "log10_prefactor": 14.5}, {"step": "CHC* → C2* + H*", "times": "15/2", "rev-vdW-DF2": [0.84, 1.5, -1.5, 1.1, 2.9], "r²SCAN+rVV10": [0.73, 1.49, -1.4, 1.2, 3.0], "optB88-vdW": [0.82, 1.49, -1.4, 1.1, 3.0], "RPBE": [0.9, 1.55, -2.1, 0.6, 2.5], "bonds_at_the_saddle": "C–H 1.63 Å", "log10_prefactor": 14.3}, {"step": "C2* → 2 C*", "times": "15/2", "rev-vdW-DF2": [-1.88, 0.79, 4.3, 5.7, 6.7], "r²SCAN+rVV10": [-2.01, 0.79, 4.3, 5.7, 6.7], "optB88-vdW": [-1.68, 0.91, 3.0, 4.6, 5.8], "RPBE": [-1.75, 0.85, 3.7, 5.2, 6.3], "bonds_at_the_saddle": "C–C 1.80 Å", "log10_prefactor": 12.7}, {"step": "C* + H* → CH*", "times": "15/4", "rev-vdW-DF2": [0.2, 0.85, 4.3, 5.8, 6.9], "r²SCAN+rVV10": [0.31, 0.92, 3.6, 5.2, 6.4], "optB88-vdW": [0.14, 0.87, 4.0, 5.6, 6.7], "RPBE": [0.11, 0.84, 4.4, 5.9, 7.0], "bonds_at_the_saddle": "C–H 1.39 Å", "log10_prefactor": 13.3}, {"step": "CH* + H* → CH2*", "times": "15/4", "rev-vdW-DF2": [0.77, 0.79, 4.3, 5.9, 7.0], "r²SCAN+rVV10": [0.81, 0.84, 3.8, 5.5, 6.7], "optB88-vdW": [0.76, 0.81, 4.3, 5.8, 6.9], "RPBE": [0.74, 0.77, 4.6, 6.1, 7.2], "bonds_at_the_saddle": "C–H 1.42 Å", "log10_prefactor": 12.8}, {"step": "CH2* + H* → CH3*", "times": "15/4", "rev-vdW-DF2": [0.22, 0.56, 6.2, 7.5, 8.3], "r²SCAN+rVV10": [0.33, 0.67, 5.1, 6.5, 7.5], "optB88-vdW": [0.08, 0.45, 7.4, 8.4, 9.2], "RPBE": [0.04, 0.42, 7.6, 8.6, 9.3], "bonds_at_the_saddle": "C–H 1.66 Å", "log10_prefactor": 12.4}, {"step": "CH3* + H* → CH4*", "times": "12", "rev-vdW-DF2": [0.12, 0.59, 7.1, 8.3, 9.2], "r²SCAN+rVV10": [0.27, 0.69, 6.1, 7.5, 8.4], "optB88-vdW": [0.0, 0.57, 7.4, 8.5, 9.3], "RPBE": [-0.28, 0.46, 8.5, 9.4, 10.1], "bonds_at_the_saddle": "C–H 1.53 Å", "log10_prefactor": 13.5}, {"step": "CH4* → CH4(g)", "times": "12", "rev-vdW-DF2": [0.15, 0.15, 11.0, 11.2, 11.2], "r²SCAN+rVV10": [0.22, 0.22, 10.3, 10.6, 10.7], "optB88-vdW": [0.2, 0.2, 10.6, 10.8, 10.9], "RPBE": [-0.13, 0.0, 13.0, 13.1, 13.1], "log10_prefactor": 12.5}, {"step": "C* + O* → CO*", "times": "33/4", "rev-vdW-DF2": [-0.24, 1.76, -6.1, -2.8, -0.5], "r²SCAN+rVV10": [-0.05, 1.95, -8.1, -4.5, -2.0], "optB88-vdW": [-0.37, 1.76, -6.1, -2.8, -0.5], "RPBE": [-0.64, 1.67, -5.1, -2.0, 0.2], "bonds_at_the_saddle": "C–O 1.87 Å", "log10_prefactor": 12.6}, {"step": "CO* → CO(g)", "times": "33/4", "rev-vdW-DF2": [2.12, 2.12, -6.1, -2.3, 0.3], "r²SCAN+rVV10": [2.33, 2.33, -8.4, -4.2, -1.3], "optB88-vdW": [2.06, 2.06, -5.5, -1.8, 0.7], "RPBE": [1.66, 1.66, -1.3, 1.7, 3.7], "log10_prefactor": 16.3}]}]}, "competing_reactions": {"fastest_steps_of_each_reactant_and_ligand": {"Rh(MeCp)(chd)*": [{"step": "Rh(MeCp)(chd)* + H* → Rh(chd)* + MeCpH*", "note": "Its top isn't a converged saddle, but is held where a learned potential's was.", "rev-vdW-DF2": [-2.19, 0.21, 10.7, 11.0, 11.3], "r²SCAN+rVV10": [-2.38, 0.22, 10.5, 10.9, 11.2], "optB88-vdW": [-2.2, 0.23, 10.4, 10.8, 11.1], "RPBE": [-1.29, 0.27, 10.0, 10.5, 10.8], "log10_prefactor": 12.8}, {"step": "Rh(MeCp)(chd)* → Rh(cyclo[C(CH2)CHCHCHCH])(chd)* + H*", "values": "as above"}, {"step": "Rh(MeCp)(chd)* → Rh(chd)* + (MeCp)*", "note": "Its top isn't a converged saddle, but is held where a learned potential's was.", "rev-vdW-DF2": [-2.93, 0.2, 10.0, 10.4, 10.6], "r²SCAN+rVV10": [-3.2, 0.23, 9.7, 10.1, 10.4], "optB88-vdW": [-2.9, 0.18, 10.2, 10.5, 10.7], "RPBE": [-1.94, 0.21, 9.9, 10.3, 10.6], "log10_prefactor": 12.1}, {"step": "Rh(MeCp)(chd)* → Rh(MeCp)(chd)(g)", "rev-vdW-DF2": [1.75, 1.75, -1.3, 1.9, 4.2], "r²SCAN+rVV10": [2.19, 2.19, -6.0, -2.0, 0.8], "optB88-vdW": [1.73, 1.73, -1.1, 2.1, 4.3], "RPBE": [-0.17, 0.0, 13.0, 13.1, 13.1], "log10_prefactor": 17.3}], "CH3OH*": [{"step": "CH3OH* → CH3OH(g)", "rev-vdW-DF2": [0.67, 0.67, 9.3, 10.3, 11.1], "r²SCAN+rVV10": [0.83, 0.83, 7.6, 9.0, 9.9], "optB88-vdW": [0.71, 0.71, 8.9, 10.0, 10.7], "RPBE": [0.08, 0.08, 13.0, 13.1, 13.1], "log10_prefactor": 16.2}, {"step": "CH3OH* → CH3O* + H*", "values": "as above"}, {"step": "CH3OH* → CH2OH* + H*", "rev-vdW-DF2": [-0.23, 0.48, 8.1, 8.7, 9.1], "r²SCAN+rVV10": [-0.34, 0.43, 8.6, 9.1, 9.5], "optB88-vdW": [-0.16, 0.58, 7.0, 7.8, 8.4], "RPBE": [0.04, 0.72, 5.6, 6.6, 7.4], "bonds_at_the_saddle": "C–H 1.45 Å", "log10_prefactor": 12.9}], "(MeCp)*": [{"step": "(MeCp)* → cyclo[C(CH2)CHCHCHCH]* + H*", "rev-vdW-DF2": [-0.33, 0.34, 10.0, 10.4, 10.7], "r²SCAN+rVV10": [-0.43, 0.3, 10.4, 10.8, 11.0], "optB88-vdW": [-0.29, 0.41, 9.2, 9.8, 10.2], "RPBE": [-0.19, 0.46, 8.7, 9.4, 9.8], "bonds_at_the_saddle": "C–H 1.42 Å", "log10_prefactor": 13.4}], "chd*": [{"step": "chd* → cyclo[CH2CHCHCHCHCH]* + H*", "rev-vdW-DF2": [-0.64, 0.18, 12.1, 12.3, 12.4], "r²SCAN+rVV10": [-0.72, 0.16, 12.3, 12.5, 12.6], "optB88-vdW": [-0.59, 0.25, 11.3, 11.6, 11.9], "RPBE": [-0.49, 0.29, 10.9, 11.3, 11.6], "bonds_at_the_saddle": "C–H 1.44 Å", "log10_prefactor": 13.9}, {"step": "chd* → chd(g)", "rev-vdW-DF2": [2.68, 2.68, -10.4, -5.4, -2.0], "r²SCAN+rVV10": [3.12, 3.12, -15.1, -9.3, -5.3], "optB88-vdW": [2.59, 2.59, -9.4, -4.6, -1.3], "RPBE": [1.02, 1.02, 7.3, 9.2, 10.5], "log10_prefactor": 18.1}]}, "the_precursor_alone": {"about": "One dose and purge of the precursor on the clean face at 400 °C, in rev-vdW-DF2's simulation.", "gases_given_off_less_taken_up_per_nm2": {"H2(g)": 8.6, "Rh(MeCp)(chd)(g)": -1.8, "C6H6(g)": 1.3, "cyclo[C(CH2)CHCHCHCH](g)": 0.0056}, "left_on_each_nm2": {"C*": 8.9, "CCHCHCC*": 0.71, "CCHCHC*": 0.19, "CCCHCHCC*": 0.07}, "one_of_its_routes": "Rh(MeCp)(chd)(g) → Rh(s) + C6H6(g) + CCHCHCC* + 7/2 H2(g) + C*", "steps": [{"step": "Rh(MeCp)(chd)(g) → Rh(MeCp)(chd)*", "values": "as above"}, {"step": "Rh(MeCp)(chd)* → Rh(cyclo[C(CH2)CHCHCHCH])(chd)* + H*", "values": "as above"}, {"step": "Rh(cyclo[C(CH2)CHCHCHCH])(chd)* → Rh(chd)* + cyclo[C(CH2)CHCHCHCH]*", "values": "as above"}, {"step": "Rh(chd)* → Rh(cyclo[CH2CHCHCHCHCH])* + H*", "values": "as above"}, {"step": "Rh(cyclo[CH2CHCHCHCHCH])* → Rh* + cyclo[CH2CHCHCHCHCH]*", "values": "as above"}, {"step": "cyclo[CH2CHCHCHCHCH]* → C6H6* + H*", "values": "as above"}, {"step": "cyclo[C(CH2)CHCHCHCH]* → cyclo[C(CH)CHCHCHCH]* + H*", "values": "as above"}, {"step": "C6H6* → C6H6(g)", "rev-vdW-DF2": [2.91, 2.91, -13.9, -8.6, -4.8], "r²SCAN+rVV10": [3.36, 3.36, -18.7, -12.5, -8.2], "optB88-vdW": [2.76, 2.76, -12.3, -7.2, -3.7], "RPBE": [1.21, 1.21, 4.2, 6.4, 7.9], "log10_prefactor": 17.0}, {"step": "cyclo[C(CH)CHCHCHCH]* → cyclo[C(C)CHCHCHCH]* + H*", "values": "as above"}, {"step": "cyclo[C(C)CHCHCHCH]* → CHCHCHCHCC*", "values": "as above"}, {"step": "CHCHCHCHCC* → CCHCHCHCC* + H*", "values": "as above"}, {"step": "CCHCHCHCC* → CCCHCHCC* + H*", "values": "as above"}, {"step": "CCCHCHCC* → CCHCHCC* + C*", "values": "as above"}, {"step": "2 H* → H2*, with no saddle by assumption", "times": "7/2", "note": "Many starts of H2* fell apart as they relaxed on the learned potential PET-MAD, so the simulation lets it split and rejoin with no saddle, beside any path that has one. DFT didn't test that.", "reaction_energy_eV": {"rev-vdW-DF2": 0.99, "r²SCAN+rVV10": 1.2, "optB88-vdW": 0.89, "RPBE": 0.8}}, {"step": "H2* → H2(g)", "times": "7/2", "rev-vdW-DF2": [0.05, 0.05, 11.3, 11.2, 11.2], "r²SCAN+rVV10": [0.08, 0.08, 11.0, 11.0, 11.0], "optB88-vdW": [0.07, 0.07, 11.1, 11.1, 11.1], "RPBE": [-0.05, 0.0, 12.4, 12.1, 11.9], "log10_prefactor": 11.7}, {"step": "Rh* → Rh(s)", "values": "as above"}]}, "by_thermodynamics": {"about": "Each reactant's most favourable overall reaction by itself or with the film, whatever its rate, among the calculated solids and this network's gases, by rev-vdW-DF2's free energy at 300 °C.", "Rh(MeCp)(chd)": {"reaction": "Rh(MeCp)(chd)(g) → Rh(s) + 33/4 C(s) + 15/4 CH4(g)", "electronic energy, and free energy at 200, 300 and 400 °C with each gas at 1 bar, in eV": {"rev-vdW-DF2": [-4.95, -6.7, -7.03, -7.34], "r²SCAN+rVV10": [-5.11, -6.86, -7.19, -7.49], "optB88-vdW": [-5.15, -6.9, -7.22, -7.53], "RPBE": [-4.02, -5.77, -6.1, -6.41]}, "agreement": "The functionals agree on the sign at 300 °C, where they differ by up to 1.12 eV, or 16% of its mean size."}, "CH3OH": {"reaction": "CH3OH(g) → 1/4 CO2(g) + 3/4 CH4(g) + 1/2 H2O(g)", "electronic energy, and free energy at 200, 300 and 400 °C with each gas at 1 bar, in eV": {"rev-vdW-DF2": [-0.68, -0.99, -1.04, -1.09], "r²SCAN+rVV10": [-0.7, -1.01, -1.06, -1.11], "optB88-vdW": [-0.68, -0.99, -1.04, -1.1], "RPBE": [-0.78, -1.09, -1.15, -1.2]}, "agreement": "The functionals agree on the sign at 300 °C, where they differ by up to 0.11 eV, or 10% of its mean size."}}, "decomposition_in_the_gas": {"method": "Single points in Gaussian bases in our DFT code, on PBE0-D3(BJ) structures, for the single steps that a search with the learned potential OrbMol-v2 found likeliest. Saddles have transition-state theory's rates, and bonds that break without one a ceiling, from rejoining at every collision. The rates are for 10 Pa of the vapour in 100 Pa of N2, and are forward ones alone, so less is lost where the products rejoin. Surfaces, chains and routes of several steps aren't counted, and can be far faster. Against 5 measured rates of silanes' and aluminium alkyls' eliminations at high pressure, the rates were off by a mean factor of 18.1 in ωB97M-V, 19.8 in PBE0-D3(BJ) and 86.0 in r²SCAN-D4. As free-energy barriers, in ωB97M-V, 8 differences between them of over 0.2 eV (0.68 on average) were 29% off, and 100% had the right sign. So ωB97M-V missed our pass mark (tenfold, with differences under 50% off and 85% right in sign). No transition metal's rate was checked, nor the slowing at low pressure. These rates aren't in the simulation.", "Rh(MeCp)(chd)": {"fastest_at_400_°C": "Rh(MeCp)(chd) → Rh(MeCp) + chd", "doubts": ["A cyclic diene can pass its hydrogens to the metal and on to another ligand, or lose them as H2, in several steps, which the total lacks.", "Some of these results are doubtful; see the notes after them."], "log10 of a ceiling on the calculated channels' forward rate per second at 200, 300 and 400 °C": {"ωB97M-V": [-13.5, -7.5, -3.3], "PBE0-D3(BJ)": [-15.7, -9.3, -4.8], "r²SCAN-D4": [-18.0, -11.2, -6.4], "ωB97M(2)": [-20.7, -13.4, -8.3], "CCSD(T)": [-19.2, -12.2, -7.3]}, "notes_on_the_results": {"doubts": ["The fastest channel, Rh(MeCp)(chd) → Rh(MeCp) + chd, needs a change of spin, so its real rate may be lower by many powers of ten.", "ωB97M-V's energy of Rh(MeCp)(chd) → Rh(MeCp) + chd is 52 kJ/mol below CCSD(T)'s 373 (both electronic), so the main value is unsure."]}}, "CH3OH": {"fastest_at_400_°C": "CH3OH → CH3 + OH", "log10 of a ceiling on the calculated channels' forward rate per second at 200, 300 and 400 °C": {"ωB97M-V": [-27.2, -20.1, -15.0], "PBE0-D3(BJ)": [-26.3, -19.3, -14.4], "r²SCAN-D4": [-24.5, -17.9, -13.2], "ωB97M(2)": [-27.5, -20.3, -15.2], "CCSD(T)": [-26.8, -19.7, -14.8]}}}}, "simulated_growth": {"about": "Simulated every 25 °C. Growth is the metal's atoms a nm² in the last cycle, and counts from 0.15. It's unlimited, as in chemical vapour deposition, if it's over 30 or if a dose of the precursor by itself still deposits over a quarter as much after 200 to 1,900 s of it, on the shared steps, which lack any traps or routes that this cycle's add. That deposit may then still be changing, by tenfold or more. What one reactant deposits otherwise is named at about that share, and etching is a net loss of the metal. Such rates assume an endless supply of gas. Self-limited growth needn't be saturated, since the cycle may clear the residues that stop a reactant by itself. A window is where growth is self-limited, the metal's share of the deposit is within 9 at.% of the film's, the precursor doesn't go on depositing with its residues, and no foreign solid is named. One is named only if it's favoured at the end of every dose (in unlimited growth, of the precursor's), among the elements and the incomplete set of compounds, nearly all binary, that were calculated. The face also has to hold over one atom a nm² of each of its foreign elements, even if only in whole ligands, so a solid may be favoured within a window too. Of several, the one that gains most for each of its atoms is named, though another may be more stable. All four functionals put every checked deposition from a halide, a carbonyl or RuO4 too far uphill, by about half of its enthalpy's mean size, so a lack of growth, or etching, may be false even where they agree.", "doubt": "The precursor's carbon has no sink in the model's main runs, so any that stays shuts the face, and limits the growth by assumption. A lack of deposition by the precursor alone, or a window's upper end, is therefore no sign that it's stable. In the other limit, if its carbon can also become graphite with no barrier, which may be too easy, the precursor alone first goes on depositing at 275 °C in rev-vdW-DF2. Only bare C atoms and chains become graphite, so any other fragments can jam the face, and delay that by over 100 K.", "rev-vdW-DF2": {"outcomes": {"50 to 650 °C": "no growth of Rh, with solid C favoured"}, "°C": [100, 150, 200, 250, 300, 350, 400], "Rh in a cycle": [0, 0, 0, 0, 0, 0, 0], "Rh from the precursor alone, with no sink for its carbon": [0, 0, 0, 0, 0, 0, 0], "Rh from the precursor alone, if its residues can form solids, and its carbon graphite, with no barrier": [0, 0.0087, 0, 0, 4.0, 12, 140], "C left in broken ligands by its first dose": [17, 17, 17, 17, 16, 14, 14], "at_400_°C_where_the_cycles_give_no_growth": {"left_on_each_nm2": {"C*": 10, "CCHCHCC*": 0.58, "CCCHCHCC*": 0.12}, "most_limiting_step": "CH3OH* → CH3O* + H*, in the dose and purge of CH3OH. Its barrier on the bare face is 0.46 eV. Made ten times faster both ways, it raises the growth a few cycles later from 9.8e-08 to 8.6e-06, the most of 37 tried that pile up no residue. Over the last 20 of 200 more cycles the mean growth is 8.9e-06 with that haste, and 1e-07 without."}}, "r²SCAN+rVV10": {"outcomes": {"50 to 650 °C": "no growth of Rh, with solid C favoured"}, "°C": [100, 150, 200, 250, 300, 350, 400], "Rh in a cycle": [0, 0, 0, 0, 0, 0, 0], "Rh from the precursor alone, with no sink for its carbon": [0, 0, 0, 0, 0, 0, 0], "Rh from the precursor alone, if its residues can form solids, and its carbon graphite, with no barrier": [0, 0, 0.015, 0, 1.3, 4.9, 28], "C left in broken ligands by its first dose": [18, 19, 19, 19, 17, 17, 16], "at_400_°C_where_the_cycles_give_no_growth": {"left_on_each_nm2": {"C*": 6.9, "CCHCHCC*": 1.1, "CCCHCHCC*": 0.53, "CCHCHC*": 0.059}}}, "optB88-vdW": {"outcomes": {"50 to 625 °C": "no growth of Rh, with solid C favoured", "650 °C": "self-limited growth, with solid C favoured"}, "°C": [100, 150, 200, 250, 300, 350, 400], "Rh in a cycle": [0, 0, 0, 0, 0, 0.0065, 0], "Rh from the precursor alone, with no sink for its carbon": [0, 0, 0, 0, 0, 0, 0], "Rh from the precursor alone, if its residues can form solids, and its carbon graphite, with no barrier": [0, 0.013, 0, 0.0078, 4.5, 9.1, 110], "C left in broken ligands by its first dose": [17, 18, 18, 17, 17, 17, 16], "at_400_°C_where_the_cycles_give_no_growth": {"left_on_each_nm2": {"C*": 7.2, "CCHCHCC*": 1.5, "CCCHCHCC*": 0.19}, "most_limiting_step": "CH3OH* → CH3O* + H*, in the dose and purge of CH3OH. Its barrier on the bare face is 0.52 eV. Made ten times faster both ways, it raises the growth a few cycles later from 0.0012 to 0.026, the most of 23 tried that pile up no residue. Over the last 20 of 200 more cycles the mean growth is 0.021 with that haste, and 0.0013 without."}}, "RPBE": {"outcomes": {"50 to 650 °C": "no growth of Rh"}, "°C": [100, 150, 200, 250, 300, 350, 400], "Rh in a cycle": [0, 0, 0, 0, 0, 0, 0], "Rh from the precursor alone, with no sink for its carbon": [0, 0, 0, 0, 0, 0, 0], "Rh from the precursor alone, if its residues can form solids, and its carbon graphite, with no barrier": [0, 0, 0, 0, 0, 0, 0], "C left in broken ligands by its first dose": [0, 0, 0, 0, 0, 0.0065, 0.012], "at_400_°C_where_the_cycles_give_no_growth": {"left_on_each_nm2": {"C*": 0.96}, "most_limiting_step": "The face is still slowly filling with C, of which the doses remove less than they bring."}}, "rev-vdW-DF2, if every adsorbate crowds every other": {"50 to 650 °C": "no growth of Rh, with solid C favoured"}}, "one_simulated_cycle": {"about": "Cycle 100 of rev-vdW-DF2's simulation at 400 °C, on each nm². Only the largest amounts are given.", "doses": [{"dose": "Rh(MeCp)(chd)", "gases_given_off_less_taken_up": {"H2(g)": 0.0069}, "left_after_its_purge": {"C*": 10, "CCHCHCC*": 0.57, "CCCHCHCC*": 0.13}}, {"dose": "CH3OH", "gases_given_off_less_taken_up": {"H2(g)": 0.62, "CH3OH(g)": -0.51, "HCHO(g)": 0.38, "CO(g)": 0.12}, "left_after_its_purge": {"C*": 10, "CCHCHCC*": 0.58, "CCCHCHCC*": 0.12}}]}, "simulated_window_up_to_400_°C": {"rev-vdW-DF2": "none", "r²SCAN+rVV10": "none", "optB88-vdW": "none", "RPBE": "none", "agreement": "No functional has one.", "rev-vdW-DF2, if every adsorbate crowds every other": "none"}}